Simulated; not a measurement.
{"formula": "LiV2O2F3", "space_group": "Cc", "property": "refractive index and optical absorption", "method": {"name": "r²SCAN+U by independent particles, moved to HSE06's gap, without excitons, local fields, phonons or spin–orbit coupling", "program": "dft", "known_error": "We have no test on magnets, and in our tests on 54 other crystals with direct gaps over 1.2 eV, it missed the refractive index measured below the gap by 3% on average."}, "notes": ["The onsets share the error of HSE06's gap. In our tests on seven magnetic oxides of Ti or V, HSE06's gap was 0.9 to 2.2 eV wider than the measured one.", "The remaining notes are on the crystal's structure and ground state.", "In our tests on five chlorides and bromides, the gap in r²SCAN with a U was up to 1.5 eV too narrow. We have tested no fluoride, whose gap may be several eV too narrow.", "r²SCAN+U can choose the wrong magnetic order, or give one to a crystal that really has none."], "caution": "Some of these results are doubtful; see the notes after them.", "values": {"refractive_index_at_long_wavelengths": 1.94, "electronic_permittivity": 3.75, "refractive_index_at_589_nm": 2.1, "refractive_index_at_589_nm_by_polarisation": {"nearly perpendicular to the bc plane": 1.67, "along b": 2.08, "at 6° from c": 2.46}, "birefringence_at_long_wavelengths": 0.54, "birefringence_at_589_nm": 0.784, "abbe_number": null, "onset_of_direct_absorption_at_1_per_μm_eV": 2.69, "onset_above_band_gap_eV": 0.07, "onset_of_direct_absorption_at_10_per_μm_eV": 2.84, "direct_absorption_at_589_nm_per_μm": 0, "efficiency_of_an_ideal_solar_cell_0.5_μm_thick_by_direct_absorption_percent": 8.5}, "structure": {"cell": {"a": 10.481, "b": 5.035, "c": 7.033, "beta": 111.12}, "sites": [["Li", "4a", 0, 0.1156, 0], ["V", "4a", 0.1714, 0.4882, 0.8957], ["V", "4a", 0.2801, 0.0051, 0.1468], ["O", "4a", 0.1711, 0.3268, 0.157], ["O", "4a", 0.2632, 0.1634, 0.8788], ["F", "4a", 0.0987, 0.1788, 0.4834], ["F", "4a", 0.3517, 0.3302, 0.5641], ["F", "4a", 0.4725, 0.1544, 0.2772]], "relaxed_in": "r²SCAN+U (U = 1 eV on V)", "starting_structure": "a calculated one from the Materials Project"}, "ground_state": {"method": "r²SCAN+U", "program": "dft", "energy_above_hull_meV_per_atom": 59, "magnetic_order": "antiferromagnetic"}, "notes_on_the_results": {"notes": ["Every transition is moved up by 1.64 eV, which makes the least direct gap 2.69 eV, as in HSE06. The band gap in HSE06 is 2.63 eV, and without phonons nothing is absorbed between the two.", "The transition across r²SCAN+U's least direct gap is forbidden or nearly so: its Kane energy 2|p|²/m is under 0.01 eV. No transition at that point up to 3.0 eV higher has a mean Kane energy of 1 eV.", "Some polarisation reaches 1 per μm at 2.69 eV, and at 3.24 eV all of them do, a spread of 0.55 eV. The first polarisation lies along b and the last nearly perpendicular to the bc plane, 90° apart.", "Up to 10 eV, the mean ε₂, smoothed by 0.1 eV, has peaks of 4.5 at 3.4 eV, 1.9 at 5.9 eV, 2.0 at 7.3 eV and 3.5 at 9.0 eV.", "The mean index rises by 0.2416 from 656 to 486 nm, for an Abbe number of 4.5, which doesn't count, since the crystal absorbs at or near those wavelengths.", "Sunlight (AM1.5G) offers 4.7 mA/cm² above the band gap of 2.63 eV, of which a film 500 nm thick on a mirror, with no reflection at its front, absorbs 4.0 by direct transitions. With only the radiative loss of a perfect absorber with that gap, a film's efficiency would be 8.5%. That is as uncertain as the absorption near the edge.", "The shift exceeds the gap that it corrects, so the strength of the absorption near the edge is uncertain. Where that absorption is strong, the index is uncertain too, even at long wavelengths. In a magnet one shift for all transitions is crude, and those within an ion's own shell, which colour many such crystals, are missing.", "The remaining notes are on the crystal's structure and ground state.", "Learned potentials relaxed some other structures of this formula and put them higher, and DFT didn't calculate them, so one may still be lower."]}, "run_times": {"this_property": ["HSE06 single point with band energies (32 atoms, 24 k-points, bands at 5 k-points, spin-polarised): 3.1 min on 16 vCPUs (Intel Xeon).", "r²SCAN+U single point with independent-particle optics (32 atoms, 120 k-points, 60-point k-mesh for the optics, 246 bands, k·p interpolation between the k-points, spin-polarised): 2.6 min on 16 vCPUs (Intel Xeon).", "r²SCAN+U single point with independent-particle optics (32 atoms, 120 k-points, 1 k-point for the optics, 80 empty bands, spin-polarised): 4.2 min on 16 vCPUs (Intel Xeon).", "Together these used 2.7 vCPU-hours."]}}